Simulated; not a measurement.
{"material": "CaPb₃ on diamond(110)", "family": "contacts to diamond", "design": {"semiconductor": "diamond", "face": "(110)", "contact": "CaPb3", "termination": null}, "name": "CaPb₃ on diamond(110)", "semiconductor": "diamond", "semiconductor_face": "(110)", "contact": "CaPb3", "contact_structure": "relaxed from COD 5910096", "contact_space_group": "Pm-3m", "spin": "none, so any magnetic order is left out", "terminating_element": null, "segregated_element": null, "method": "Periodic cells of alternating semiconductor and contact, each with two interfaces and its own orientation of the contact, which takes the strain. The learned potential PET-MAD chose each cell's endings and arrangement. Our DFT code then relaxed all but the semiconductor's middle in r²SCAN (PAW, 480 eV). A barrier joins r²SCAN's Fermi level to the bulk's HSE06 band edges through the electrostatic potential in that middle, with spin–orbit coupling in the valence edge. It and the interface energy are means of the cell's two interfaces. The interface energy is against the bulk semiconductor and the strained contact, whose strain energy is the learned potential's, at the chemical potentials given, which are in the middle of any range that is left free, and against the pure element for any added atoms. That with no reservoir has each cell at the potentials that favour it least, of those that the two crystals allow. A relaxation has settled once its forces are under 0.12 eV/Å and the next step promises under 0.03 eV, or once they are under 0.35 eV/Å and two steps have gained under 0.03 eV.", "check_against_measurements": {"summary": "This method failed its comparison with measurements on such contacts. Against published hole barriers of 38 contacts on bare or terminated diamond, it was 0.62 eV off (root mean square), and 0.31 eV too high on average. The difference between two contacts or terminations was 0.66 eV off, which ties with the 0.67 eV of predicting none. Compounds and interface energies are unchecked. That comparison came before terminated faces were made to keep their order, and a rerun of most of those cases was no better. The calculated gap is 5.30 eV, against a measured 5.47 (as quoted by Baumann and Nemanich, Journal of Applied Physics 83, 2072, 1998). So these values are this method's, and aren't known to be a real contact's.", "properties": {}}, "notes": ["with one cell, the barrier is that of the arrangement found, and another search could give a different one", "every interface is clean and at 0 K; the search lets the outer 3 to 4 Å of each crystal mix, which for a reactive metal can take up most or all of the contact, as that may be only 11 Å thick", "the search is short and can miss the lowest arrangement, and the barriers have no image lowering or band bending", "the k-mesh is shifted to leave out the zone's centre, so states at a band's very edge aren't sampled; a negative barrier means that the Fermi level lies in the band, and its size is rough", "VASP supplied the band edges' small steps from the k-mesh to the true extrema, and the spin–orbit shift"], "electron_barrier_eV": 3.8, "hole_barrier_eV": 1.5, "hse06_band_gap_eV": 5.3, "interface_energy_J_per_m2": 4.59, "interface_energy_with_no_reservoir_J_per_m2": 4.71, "values_are": "means over the cells", "cells_without_a_result": 0, "barrier_standard_error_eV": 0.14, "barrier_standard_error_is": "from the 0.14 eV by which such a contact's cells usually scatter", "chemical_potentials_against_the_elements_eV": {"C": 0.0, "Ca": -0.8, "Pb": -0.27}, "cells": [{"contact_face": "(110)", "contact_strains_percent": [2.5, 2.5], "area_angstrom2": 35.9, "formula": "C96Ca5Pb13", "electron_barrier_eV": 3.8, "hole_barrier_eV": 1.5, "interface_energy_J_per_m2": 4.59, "k_mesh": [6, 4, 1], "largest_force_eV_per_angstrom": 0.274, "relaxation_settled": true, "thickest_mixed_layer_angstrom": 0.0, "contact_atoms": 18, "contact_atoms_over_3.6_angstrom_from_the_semiconductors": 14, "structure_from_the_learned_potential": {"lattice_angstrom": [[5.035, 0.0, 0.0], [0.0, 7.121, 0.0], [-0.038, 0.855, 31.24]], "species": ["Pb", "Pb", "Ca", "Pb", "C", "C", "C", "C", "C", "C", "C", "C", "C", "C", "C", "C", "C", "C", "C", "C", "C", "C", "C", "C", "C", "C", "C", "C", "C", "C", "C", "C", "C", "C", "C", "C", "C", "C", "C", "C", "C", "C", "C", "C", "C", "C", "C", "C", "C", "C", "C", "C", "C", "C", "C", "C", "C", "C", "C", "C", "C", "C", "C", "C", "C", "C", "C", "C", "C", "C", "C", "C", "C", "C", "C", "C", "C", "C", "C", "C", "C", "C", "C", "C", "C", "C", "C", "C", "C", "C", "C", "C", "C", "C", "C", "C", "C", "C", "C", "C", "Pb", "Ca", "Pb", "Pb", "Pb", "Ca", "Pb", "Pb", "Pb", "Ca", "Pb", "Pb", "Pb", "Ca"], "cartesian_positions_angstrom": [[2.517, 2.565, -10.576], [2.519, 6.188, -10.547], [-0.005, 0.701, -8.795], [0.012, 4.201, -8.731], [3.792, 5.429, -6.897], [1.235, 5.428, -6.903], [3.777, 1.834, -6.857], [5.033, 2.623, -6.86], [1.256, 1.837, -6.858], [2.514, 6.131, -6.84], [5.03, 6.228, -6.845], [2.517, 2.526, -6.769], [2.515, 0.011, -5.689], [2.519, 3.592, -5.701], [3.778, 4.44, -5.68], [1.258, 4.44, -5.686], [3.774, 0.866, -5.665], [5.037, 3.576, -5.669], [1.256, 0.866, -5.666], [-0.002, 0.023, -5.659], [3.77, 5.342, -4.405], [2.515, 2.666, -4.412], [3.77, 1.776, -4.406], [1.254, 5.338, -4.412], [2.51, 6.226, -4.401], [-0.002, 2.67, -4.402], [-0.004, 6.235, -4.4], [1.262, 1.774, -4.404], [0.0, 0.0, -3.147], [3.777, 4.451, -3.147], [0.0, 3.561, -3.147], [3.777, 0.89, -3.147], [2.518, 0.0, -3.147], [1.259, 4.451, -3.147], [2.518, 3.561, -3.147], [1.259, 0.89, -3.147], [1.259, 1.78, -1.888], [0.0, 6.231, -1.888], [1.259, 5.341, -1.888], [0.0, 2.67, -1.888], [3.777, 1.78, -1.888], [2.518, 6.231, -1.888], [3.777, 5.341, -1.888], [2.518, 2.67, -1.888], [2.518, 3.561, -0.629], [1.259, 0.89, -0.629], [2.518, 0.0, -0.629], [1.259, 4.451, -0.629], [0.0, 3.561, -0.629], [3.777, 0.89, -0.629], [0.0, 0.0, -0.629], [3.777, 4.451, -0.629], [3.777, 5.341, 0.629], [2.518, 2.67, 0.629], [3.777, 1.78, 0.629], [2.518, 6.231, 0.629], [1.259, 5.341, 0.629], [0.0, 2.67, 0.629], [1.259, 1.78, 0.629], [0.0, 6.231, 0.629], [0.0, 0.0, 1.888], [3.777, 4.451, 1.888], [0.0, 3.561, 1.888], [3.777, 0.89, 1.888], [2.518, 0.0, 1.888], [1.259, 4.451, 1.888], [2.518, 3.561, 1.888], [1.259, 0.89, 1.888], [1.259, 1.78, 3.147], [0.0, 6.231, 3.147], [1.259, 5.341, 3.147], [0.0, 2.67, 3.147], [3.777, 1.78, 3.147], [2.518, 6.231, 3.147], [3.777, 5.341, 3.147], [2.518, 2.67, 3.147], [1.267, 0.89, 4.396], [0.001, 0.003, 4.409], [2.52, -0.0, 4.409], [-0.001, 3.557, 4.401], [2.526, 3.565, 4.405], [3.785, 4.453, 4.412], [3.774, 0.892, 4.407], [1.26, 4.446, 4.413], [0.008, 6.218, 5.674], [-0.001, 2.645, 5.656], [1.263, 1.799, 5.667], [3.778, 1.797, 5.669], [1.264, 5.352, 5.681], [3.78, 5.353, 5.687], [2.524, 2.652, 5.688], [2.522, 6.205, 5.706], [2.521, 0.142, 6.78], [2.53, 3.655, 6.838], [0.012, 3.564, 6.844], [1.267, 0.839, 6.866], [0.006, 0.05, 6.872], [3.78, 0.837, 6.865], [1.254, 4.362, 6.894], [3.806, 4.361, 6.899], [0.02, 5.583, 8.726], [0.001, 1.976, 8.8], [2.514, 3.605, 10.534], [2.517, 0.121, 10.562], [0.006, 1.807, 12.223], [-0.008, 5.349, 12.137], [2.51, 3.61, 13.87], [2.509, -0.044, 13.879], [-0.005, 5.33, 15.614], [-0.011, 1.767, 15.613], [2.495, -0.06, 17.361], [2.496, 3.576, 17.345], [-0.023, 1.727, 19.007], [-0.032, 5.305, 19.086]]}, "structure_relaxed_in_r2scan": {"lattice_angstrom": [[5.035, 0.0, 0.0], [0.0, 7.121, 0.0], [-0.011, 0.775, 31.291]], "species": ["Pb", "Pb", "Ca", "Pb", "C", "C", "C", "C", "C", "C", "C", "C", "C", "C", "C", "C", "C", "C", "C", "C", "C", "C", "C", "C", "C", "C", "C", "C", "C", "C", "C", "C", "C", "C", "C", "C", "C", "C", "C", "C", "C", "C", "C", "C", "C", "C", "C", "C", "C", "C", "C", "C", "C", "C", "C", "C", "C", "C", "C", "C", "C", "C", "C", "C", "C", "C", "C", "C", "C", "C", "C", "C", "C", "C", "C", "C", "C", "C", "C", "C", "C", "C", "C", "C", "C", "C", "C", "C", "C", "C", "C", "C", "C", "C", "C", "C", "C", "C", "C", "C", "Pb", "Ca", "Pb", "Pb", "Pb", "Ca", "Pb", "Pb", "Pb", "Ca", "Pb", "Pb", "Pb", "Ca"], "cartesian_positions_angstrom": [[2.507, 2.615, -10.586], [2.508, 6.344, -10.646], [-0.009, 0.754, -8.809], [-0.004, 4.232, -8.709], [3.795, 5.426, -6.904], [1.23, 5.429, -6.903], [3.776, 1.837, -6.859], [5.033, 2.628, -6.852], [1.256, 1.839, -6.864], [2.514, 6.112, -6.802], [5.029, 6.228, -6.82], [2.516, 2.534, -6.778], [2.509, 0.012, -5.689], [2.512, 3.596, -5.707], [3.772, 4.444, -5.676], [1.25, 4.445, -5.679], [3.769, 0.871, -5.674], [5.029, 3.588, -5.672], [1.252, 0.876, -5.676], [-0.004, 0.029, -5.656], [3.773, 5.345, -4.404], [2.514, 2.664, -4.405], [3.77, 1.785, -4.406], [1.254, 5.348, -4.406], [2.516, 6.224, -4.404], [-0.002, 2.672, -4.407], [-0.005, 6.236, -4.398], [1.259, 1.783, -4.406], [0.0, 0.0, -3.147], [3.777, 4.451, -3.147], [0.0, 3.561, -3.147], [3.777, 0.89, -3.147], [2.518, 0.0, -3.147], [1.259, 4.451, -3.147], [2.518, 3.561, -3.147], [1.259, 0.89, -3.147], [1.259, 1.78, -1.888], [0.0, 6.231, -1.888], [1.259, 5.341, -1.888], [0.0, 2.67, -1.888], [3.777, 1.78, -1.888], [2.518, 6.231, -1.888], [3.777, 5.341, -1.888], [2.518, 2.67, -1.888], [2.518, 3.561, -0.629], [1.259, 0.89, -0.629], [2.518, 0.0, -0.629], [1.259, 4.451, -0.629], [0.0, 3.561, -0.629], [3.777, 0.89, -0.629], [0.0, 0.0, -0.629], [3.777, 4.451, -0.629], [3.777, 5.341, 0.629], [2.518, 2.67, 0.629], [3.777, 1.78, 0.629], [2.518, 6.231, 0.629], [1.259, 5.341, 0.629], [0.0, 2.67, 0.629], [1.259, 1.78, 0.629], [0.0, 6.231, 0.629], [0.0, 0.0, 1.888], [3.777, 4.451, 1.888], [0.0, 3.561, 1.888], [3.777, 0.89, 1.888], [2.518, 0.0, 1.888], [1.259, 4.451, 1.888], [2.518, 3.561, 1.888], [1.259, 0.89, 1.888], [1.259, 1.78, 3.147], [0.0, 6.231, 3.147], [1.259, 5.341, 3.147], [0.0, 2.67, 3.147], [3.777, 1.78, 3.147], [2.518, 6.231, 3.147], [3.777, 5.341, 3.147], [2.518, 2.67, 3.147], [1.264, 0.887, 4.404], [0.004, 0.002, 4.412], [2.519, 0.01, 4.401], [0.004, 3.561, 4.391], [2.525, 3.571, 4.401], [3.783, 4.45, 4.412], [3.776, 0.888, 4.407], [1.264, 4.45, 4.411], [0.005, 6.21, 5.674], [0.005, 2.644, 5.648], [1.264, 1.798, 5.67], [3.781, 1.798, 5.677], [1.261, 5.354, 5.683], [3.787, 5.355, 5.681], [2.522, 2.664, 5.689], [2.524, 6.2, 5.704], [2.521, 0.138, 6.781], [2.517, 3.684, 6.803], [0.001, 3.563, 6.817], [1.261, 0.835, 6.858], [0.0, 0.047, 6.861], [3.776, 0.837, 6.865], [1.234, 4.368, 6.905], [3.802, 4.367, 6.9], [-0.003, 5.562, 8.703], [-0.004, 1.924, 8.803], [2.509, 3.482, 10.619], [2.502, 0.083, 10.541], [-0.013, 1.774, 12.182], [-0.014, 5.32, 12.06], [2.501, 3.542, 13.923], [2.502, -0.088, 13.879], [-0.019, 5.312, 15.63], [-0.018, 1.75, 15.632], [2.498, -0.05, 17.34], [2.498, 3.588, 17.375], [-0.022, 1.715, 19.086], [-0.022, 5.292, 19.204]]}}], "notes_on_the_results": {"notes": ["the search could add or remove atoms at the chemical potentials given, as if from a reservoir, and the interface energy includes what that gained; had the two crystals been their only source, with pure elements left over, the same cells would give 4.71 J/m², or less if those elements reacted in turn"]}, "run_times": ["structure search with the learned potential PET-MAD (114 atoms): 922 s on 16 vCPUs (AMD EPYC).", "r²SCAN relaxation in our DFT code (114 atoms): 84 s on 16 vCPUs (AMD EPYC).", "r²SCAN single point in our DFT code (114 atoms): 182 s on 16 vCPUs (Intel Xeon)."]}